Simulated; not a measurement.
{"formula": "Na3Tm2InSe6", "space_group": "C2/m", "property": "point defect", "of": {"defect": "Mg on In's site"}, "method": {"name": "HSE06 supercell at one k-point, with the atoms held where r²SCAN+rVV10 left them after a search in PBEsol, and corrected for its size", "program": "VASP 6.6.1, with our DFT code for the band gap and the permittivities, and pydefect 0.10.1 for the correction", "known_error": "Only two deep acceptors' levels were checked, which were 0.06 and 0.13 eV deeper than measured; it binds localised holes less deeply than our study in r²SCAN, by up to 2 eV in the widest gaps."}, "notes": ["Charges from +1 to −1 were calculated, in a supercell of 48 atoms whose images lie 10.8 Å apart. There, at one mean-value k-point, away from Γ, VASP relaxed nine defect structures with PBEsol, and then, with r²SCAN+rVV10, the best at each charge that the defect held. A relaxation stops, often at its first step in the second functional, once it is predicted to gain under 4 meV more in the first or 8 meV in the second, and that gain is counted. One that runs out of steps may have up to 50 meV left. The size correction (after Kumagai and Oba) uses a static permittivity of 9.2 to 16.6 by axis.", "This Mg has no valence electron left to give once the defect's charge is −1, so at +1 the further holes are on the host's atoms. Only the nearest neighbours are listed, so longer bonds may be left out.", "The remaining notes are on the crystal's structure and ground state.", "Tm is calculated as trivalent, with its 4f electrons held in the core, so their moment and levels are left out. Its PAW file is pslibrary's, regenerated with an added f projector that was set by agreement with VASP.", "Tm's empty 4f level may really lie below the conduction band, and narrow the gap.", "The gap in r²SCAN+rVV10 is typically 20 to 30% too narrow, by our tests."], "caution": "Some of these results are doubtful; see the notes after them.", "values": {"host_band_gap_eV": 2.21, "stable_charges": [1, -1], "further_charges_may_be_stable": true, "transition_levels": [{"charges": "+1/-1", "above_valence_band_eV": 0.22, "below_conduction_band_eV": 1.99}]}, "structure": {"cell": {"a": 6.973, "b": 12.076, "c": 7.272, "beta": 108.61}, "sites": [["Na", "2a", 0, 0, 0], ["Na", "4g", 0, 0.3342, 0], ["Tm", "4h", 0, 0.1667, 0.5], ["In", "2d", 0, 0.5, 0.5], ["Se", "4i", 0.247, 0, 0.7281], ["Se", "8j", 0.2409, 0.3353, 0.7289]], "relaxed_in": "r²SCAN+rVV10", "starting_structure": "a calculated one from the Alexandria database"}, "ground_state": {"method": "r²SCAN+rVV10", "program": "our DFT code", "energy_above_hull_meV_per_atom": 19, "magnetic_order_without_4f_moments": "none"}, "notes_on_the_results": {"notes": ["VASP then ran HSE06 on four of the defect's structures and on the perfect cell, with the atoms held. Those are the states that were stable in r²SCAN or might become so, and the hybrid hasn't tested any other charge. The valence-band top is the perfect cell's highest level, moved by r²SCAN's step from its k-point to the true top, and the gap of 2.2 eV is HSE06's by our DFT code. The 4f electrons of Tm are held in the core, so any band edge, level or trapping that they would bring is left out.", "As the Fermi level rises through the gap, the defect's charge goes from +1 to −1. (+1/−1) lies 0.22 eV above the valence-band top and 1.99 eV below the conduction-band bottom. It takes more than one electron at once, but there the charge 0 lies 0.07 eV higher, so near that a negative U isn't shown.", "Counting from the valence-band top, the study from r²SCAN+rVV10's energies, in the same gap, has (0/−1) at 0.29 eV. That study's energy at a charge of 0 isn't plain r²SCAN's, whose self-interaction tends to spread a carrier. The trapped hole's energy is taken from its orbital, as calculated in the same structure without that carrier.", "At a charge of −1, it has 6 Se at 2.78 Å, where In had 6 Se at 2.78 Å. At a charge of +1, it has 6 Se at 2.56 to 2.87 Å, where In had 6 Se at 2.78 Å, and lies 0.5 Å off the site, and 2 Se atoms have moved 0.7 Å towards the defect's site, and two Se have formed a bond of 2.47 Å.", "No starting structure put a second hole into the first one's distortion, so a state with two may lie lower than any here, which would deepen its level or add one."]}, "run_times": {"this_property": ["Our DFT code, r²SCAN single point, 2 runs (12 atoms): 21 s (32 k-points) and 47 s (135 k-points) on 4 vCPUs (Intel Xeon).", "Our DFT code, r²SCAN single point with band energies (12 atoms, 32 k-points, bands at 84 k-points): 12 s on 16 vCPUs (AMD EPYC).", "Our DFT code, r²SCAN single point with band energies, 3 runs (12 atoms): from 13 s (32 k-points, bands at 11 k-points) to 25 s (84 k-points, bands at 4 k-points) on 4 vCPUs (Intel Xeon), summing to 57 s.", "Our DFT code, HSE06 single point with band energies (12 atoms, 36 k-points, bands at 2 k-points): 97 s on 16 vCPUs (AMD EPYC).", "Our DFT code, r²SCAN DFPT Γ-point phonons, permittivity and Born charges with their ground state (12 atoms, 60 k-points, 320-point k-mesh for the field's response in a reduced basis): 15 min on 16 vCPUs (Intel Xeon).", "pydefect, finite-size charge corrections, 14 runs: 1 to 2 s each on 4 vCPUs (AMD EPYC), summing to 25 s.", "Its runs, timed or not, include those on the perfect crystal, and the semilocal search for the defect's structures."]}}